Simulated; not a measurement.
{"material": "amorphous SiO₂/largely crystalline HfO₂ with an oxide layer of 75% Al and 25% W", "family": "dipole layers between amorphous silica and largely crystalline hafnia", "design": {"dopant": "W", "codopant": "Al", "share": 75}, "added_cations_1e14_per_cm2": {"Al": 5.44, "W": 1.81}, "method": "Learned potentials made this structure. NEP89 quenched the two films, and PET-MAD relaxed them, and then, with every mass set to 25 u, melted the middle of the stack at 5000 K, held it at 3200 K for 4.5 ps, cooled it to 1400 K in 9 ps and then to 100 K, and relaxed it. r²SCAN at 500 eV (PAW, Γ point, dipole correction) then relaxed it for up to 12 steps, towards 0.12 eV/Å. Atoms tagged 0 stayed where the potentials put them, and those tagged 2 moved as one body. The undoped stacks' and crystalline oxides' values were calculated beforehand in the DFT code, with the same PAW files. A threshold shift is the vacuum step of a blank, which is the same stack with a layer of HfO₂, less this stack's.", "check_against_measurements": "This method missed its check: for six elements, differences between mean shifts were 0.32 V off, where 0.25 was allowed and predicting no change gives 0.44. That supports a large change's direction, and not its size. The other quantities are unchecked. Measured with Al alone, in other stacks: +40 mV for each 10¹⁴/cm² (Suarez-Segovia et al., IEEE Electron Device Letters), and +0.12 V for 0.56 nm of its oxide (Zheng et al., IEEE Transactions on Electron Devices, 2022). No measured shift was compared for W.", "limits": "There is no silicon channel, gate metal or fixed charge, and the layer was put at the interface by hand. The potentials have no explicit long-range electrostatics. PET-MAD's energies favour large dipoles more than r²SCAN's do, so it probably exaggerates differences between layers. The slab's free faces can set its gap. The melt's height is fixed by an assumed volume for each oxide, which the added thickness mostly repeats.", "note": "This is one small glass. Its step scatters from glass to glass by 0.6 to 1.2 V, depending on the layer, so only the mean of many is a prediction. A state's shares are as the DFT code divides it among the atoms, and another division would give other shares.", "zero_of_the_shifts": "The blank only adds HfO₂ to HfO₂, which should shift nothing, yet its vacuum step lies 0.26 ± 0.05 V from that of the stack with no layer, for an unknown cause. So the zero of these shifts is unsure by about that much, and those from the blank were mostly more negative than the measured ones.", "threshold_shift_of_all_cells_V": {"mean": 0.065, "standard_error": 0.077, "cells": 125, "mean_from_the_stack_with_no_layer": 0.329}, "r2SCAN": {"vacuum_step_hafnia_less_silica_eV": 0.333, "slab_gap_eV": 2.932, "highest_filled_state_shares": {"Si": 0.0, "O": 0.95, "Hf": 0.05, "Al": 0.0, "W": 0.0}, "lowest_empty_state_shares": {"Si": 0.0, "O": 0.4, "Hf": 0.05, "Al": 0.01, "W": 0.54}, "threshold_shift_V": -1.726, "largest_force_left_eV_per_angstrom": 0.076, "dopants": {"Al": {"effective_coordination_number": 4.26, "oxygen_bond_angstrom": 1.826, "share_of_its_oxygens_on_Si": 0.0, "share_of_its_oxygens_on_Hf": 0.86}, "W": {"effective_coordination_number": 4.28, "oxygen_bond_angstrom": 1.812, "share_of_its_oxygens_on_Si": 0.0, "share_of_its_oxygens_on_Hf": 0.56}}, "Si_O_Si_bridges": 48, "oxygens_on_one_Si": 0, "O_O_bonds": 0}, "structure_from_the_learned_potentials": {"cell_angstrom": [10.5, 10.5, 29.0], "elements": "Si O O O O O O O O O Si Si O Si O O O O O Si O O Si Si Si O O Si O O O O O Si Si Si Si O O O Si O Si O O Si O Si O O O O O O O Si Si O O Si O Si Si O O Si O O O O O Si Hf Hf O Hf Hf O O O Hf O Hf O O O O O O O O O O O Hf Hf O O O O O O O O O O O Hf O O O Hf O Hf Hf O Hf O O Hf O Hf Hf O O Hf O O Hf O O Hf Hf O Hf O O O Hf O Hf O O Hf O Al O O O W Al Al Al O Al O O O W Al O O O O O O O", "tags": "01001000000011111010000110011010001111010101011010101011001001100001111011121212221222222221112211222112122112121211121212221112211121211112122111111111111111111111111", "positions_angstrom": [[1.001, 0.464, 6.21], [0.794, 9.284, 9.962], [0.733, 9.462, 5.584], [10.414, 1.648, 5.869], [2.748, 8.976, 11.852], [9.079, 9.995, 8.548], [3.467, 5.588, 7.423], [7.79, 6.24, 5.222], [2.524, 7.428, 5.597], [0.857, 7.606, 7.535], [3.625, 1.691, 6.674], [9.263, 5.832, 5.805], [9.162, 1.894, 12.228], [4.198, 9.567, 11.588], [6.339, 1.898, 12.269], [7.565, 4.093, 12.093], [7.339, 6.667, 11.55], [1.061, 4.887, 7.772], [0.656, 0.046, 12.216], [0.24, 6.236, 8.165], [2.949, 3.075, 7.161], [9.174, 3.035, 7.902], [0.988, 7.881, 5.933], [8.161, 5.315, 11.234], [2.364, 3.758, 11.204], [4.939, 6.402, 5.274], [7.831, 2.153, 5.844], [0.108, 1.47, 11.574], [0.327, 6.398, 9.751], [4.55, 7.909, 7.354], [4.886, 1.848, 10.086], [6.599, 3.22, 7.902], [0.977, 0.293, 7.816], [2.572, 4.368, 8.035], [7.748, 2.54, 11.715], [0.054, 10.417, 9.061], [0.524, 6.2, 11.344], [7.428, 9.042, 10.41], [10.41, 6.859, 5.213], [5.387, 8.542, 12.006], [3.802, 6.824, 6.389], [7.765, 2.336, 10.105], [9.294, 2.764, 6.278], [8.086, 4.832, 9.659], [5.089, 1.95, 6.006], [6.443, 7.852, 10.948], [2.699, 3.958, 9.616], [7.906, 3.385, 8.879], [1.675, 1.876, 14.67], [3.947, 0.714, 7.908], [3.368, 1.283, 16.67], [9.305, 6.053, 7.429], [10.381, 1.214, 10.0], [6.349, 5.993, 7.384], [1.794, 5.219, 11.691], [4.813, 1.981, 11.685], [7.565, 9.588, 8.878], [6.233, 4.165, 5.448], [0.605, 7.683, 12.019], [6.339, 5.727, 5.778], [6.504, 0.295, 8.652], [4.977, 0.561, 9.107], [1.163, 9.131, 11.533], [2.498, 0.951, 5.762], [7.126, 8.416, 7.859], [6.422, 2.822, 6.315], [9.533, 4.225, 5.553], [9.662, 5.481, 11.806], [5.642, 7.219, 9.683], [3.758, 3.2, 11.937], [4.426, 9.844, 10.022], [5.906, 7.376, 8.089], [3.786, 0.242, 18.406], [8.786, 2.977, 19.779], [6.789, 9.309, 14.924], [8.87, 7.022, 23.359], [7.382, 5.692, 18.367], [1.866, 8.276, 21.774], [5.432, 9.357, 18.126], [1.87, 0.302, 21.969], [3.619, 9.688, 22.258], [5.369, 8.276, 21.776], [7.69, 0.676, 15.034], [0.122, 5.872, 23.782], [3.619, 3.066, 23.729], [8.869, 5.55, 21.973], [0.119, 8.312, 23.731], [5.368, 3.026, 21.773], [7.115, 3.064, 23.728], [7.118, 8.315, 23.734], [3.62, 0.625, 23.783], [7.5, 1.564, 19.821], [3.672, 9.425, 20.113], [1.977, 6.34, 18.298], [3.619, 4.437, 22.258], [0.119, 9.687, 22.261], [5.403, 1.525, 18.18], [3.366, 4.288, 20.002], [0.12, 3.064, 23.727], [7.118, 0.625, 23.787], [1.87, 3.027, 21.773], [8.73, 9.456, 18.394], [2.606, 1.302, 19.496], [3.62, 5.875, 23.785], [5.405, 6.103, 18.492], [8.868, 8.277, 21.776], [5.371, 0.301, 21.969], [7.039, 0.192, 18.571], [4.191, 0.565, 12.408], [5.368, 5.551, 21.97], [10.171, 1.456, 19.107], [7.119, 9.687, 22.263], [9.4, 6.646, 18.413], [1.871, 7.022, 23.356], [5.486, 7.995, 19.689], [3.934, 3.079, 14.917], [5.164, 2.78, 16.636], [8.868, 0.3, 21.974], [5.572, 1.191, 15.231], [5.37, 1.772, 23.356], [7.365, 7.191, 19.712], [8.869, 1.773, 23.358], [5.369, 7.022, 23.359], [7.118, 5.876, 23.783], [3.77, 4.155, 17.297], [3.585, 1.038, 14.696], [9.055, 5.358, 15.689], [0.12, 0.625, 23.783], [1.87, 1.774, 23.356], [0.107, 4.023, 20.179], [0.22, 9.001, 19.777], [2.186, 8.074, 19.6], [7.118, 4.438, 22.258], [2.208, 9.949, 14.959], [0.12, 4.438, 22.257], [6.87, 9.536, 20.224], [7.411, 4.448, 19.94], [1.288, 3.144, 17.715], [0.4, 6.256, 16.982], [1.872, 5.552, 21.966], [2.199, 3.492, 15.945], [3.615, 8.316, 23.728], [8.868, 3.026, 21.774], [1.856, 3.078, 19.691], [6.024, 6.666, 14.232], [0.649, 0.443, 15.173], [6.986, 7.117, 16.75], [4.119, 8.075, 15.786], [9.072, 3.594, 17.813], [8.499, 3.711, 15.932], [3.719, 5.475, 18.718], [10.354, 2.139, 17.436], [8.936, 8.063, 19.574], [9.527, 0.207, 14.58], [10.29, 10.264, 18.51], [3.714, 6.902, 19.971], [1.342, 5.151, 15.62], [7.74, 2.774, 14.579], [5.937, 7.806, 15.493], [2.445, 8.639, 16.132], [10.08, 2.76, 15.77], [0.879, 7.881, 16.151], [2.528, 9.154, 17.845], [1.232, 2.649, 11.615], [7.959, 1.166, 16.879], [6.794, 4.062, 16.815], [0.388, 0.451, 16.962]]}, "structure_after_r2SCAN": {"cell_angstrom": [10.5, 10.5, 29.0], "elements": "Si O O O O O O O O O Si Si O Si O O O O O Si O O Si Si Si O O Si O O O O O Si Si Si Si O O O Si O Si O O Si O Si O O O O O O O Si Si O O Si O Si Si O O Si O O O O O Si Hf Hf O Hf Hf O O O Hf O Hf O O O O O O O O O O O Hf Hf O O O O O O O O O O O Hf O O O Hf O Hf Hf O Hf O O Hf O Hf Hf O O Hf O O Hf O O Hf Hf O Hf O O O Hf O Hf O O Hf O Al O O O W Al Al Al O Al O O O W Al O O O O O O O", "tags": "01001000000011111010000110011010001111010101011010101011001001100001111011121212221222222221112211222112122112121211121212221112211121211112122111111111111111111111111", "positions_angstrom": [[1.001, 0.464, 6.21], [0.788, 9.269, 9.945], [0.733, 9.462, 5.584], [10.414, 1.648, 5.869], [2.744, 8.931, 11.79], [9.079, 9.995, 8.548], [3.467, 5.588, 7.423], [7.79, 6.24, 5.222], [2.524, 7.428, 5.597], [0.857, 7.606, 7.535], [3.625, 1.691, 6.674], [9.263, 5.832, 5.805], [9.167, 1.864, 12.218], [4.194, 9.529, 11.54], [6.315, 1.871, 12.246], [7.574, 4.057, 12.118], [7.342, 6.645, 11.563], [1.061, 4.887, 7.772], [0.672, 0.032, 12.193], [0.24, 6.236, 8.165], [2.949, 3.075, 7.161], [9.174, 3.035, 7.902], [0.988, 7.881, 5.933], [8.153, 5.284, 11.256], [2.364, 3.759, 11.202], [4.939, 6.402, 5.274], [7.831, 2.153, 5.844], [0.117, 1.462, 11.576], [0.31, 6.401, 9.747], [4.55, 7.909, 7.354], [4.848, 1.817, 10.1], [6.599, 3.22, 7.902], [0.977, 0.293, 7.816], [2.572, 4.368, 8.035], [7.74, 2.503, 11.732], [0.054, 10.416, 9.067], [0.514, 6.19, 11.342], [7.427, 9.023, 10.404], [10.41, 6.859, 5.213], [5.38, 8.513, 11.989], [3.802, 6.824, 6.389], [7.768, 2.337, 10.108], [9.294, 2.764, 6.278], [8.072, 4.826, 9.668], [5.089, 1.95, 6.006], [6.451, 7.825, 10.949], [2.707, 3.961, 9.61], [7.906, 3.385, 8.879], [1.617, 1.436, 14.727], [3.947, 0.714, 7.908], [3.334, 0.771, 16.727], [9.305, 6.053, 7.429], [10.394, 1.214, 9.997], [6.349, 5.993, 7.384], [1.798, 5.226, 11.67], [4.781, 1.951, 11.708], [7.565, 9.588, 8.878], [6.233, 4.165, 5.448], [0.579, 7.675, 12.009], [6.339, 5.727, 5.778], [6.504, 0.295, 8.652], [4.973, 0.55, 9.111], [1.153, 9.112, 11.518], [2.498, 0.951, 5.762], [7.126, 8.416, 7.859], [6.422, 2.822, 6.315], [9.533, 4.225, 5.553], [9.664, 5.453, 11.797], [5.657, 7.192, 9.676], [3.744, 3.189, 11.932], [4.439, 9.792, 9.976], [5.906, 7.376, 8.089], [3.741, -0.295, 18.474], [8.755, 2.429, 19.86], [6.709, 8.782, 14.98], [8.835, 6.456, 23.439], [7.31, 5.159, 18.435], [1.831, 7.71, 21.855], [5.379, 8.803, 18.198], [1.834, -0.264, 22.05], [3.584, 9.122, 22.339], [5.333, 7.71, 21.857], [7.596, 0.153, 15.057], [0.087, 5.306, 23.863], [3.583, 2.499, 23.81], [8.834, 4.984, 22.053], [0.084, 7.746, 23.812], [5.332, 2.46, 21.854], [7.08, 2.498, 23.809], [7.083, 7.749, 23.814], [3.585, 0.059, 23.863], [7.484, 1.005, 19.862], [3.628, 8.886, 20.179], [1.911, 5.829, 18.359], [3.584, 3.871, 22.338], [0.084, 9.121, 22.341], [5.359, 0.98, 18.236], [3.315, 3.744, 20.058], [0.084, 2.498, 23.808], [7.083, 0.059, 23.868], [1.834, 2.461, 21.854], [8.69, 8.926, 18.425], [2.575, 0.764, 19.558], [3.584, 5.308, 23.866], [5.348, 5.566, 18.595], [8.833, 7.71, 21.857], [5.336, -0.265, 22.049], [6.99, -0.36, 18.631], [4.171, 0.504, 12.359], [5.333, 4.985, 22.05], [10.166, 0.912, 19.17], [7.083, 9.121, 22.343], [9.315, 6.127, 18.457], [1.835, 6.456, 23.437], [5.429, 7.45, 19.778], [3.887, 2.588, 14.979], [5.112, 2.251, 16.711], [8.833, -0.266, 22.054], [5.508, 0.694, 15.222], [5.334, 1.206, 23.437], [7.309, 6.645, 19.774], [8.834, 1.207, 23.438], [5.333, 6.456, 23.439], [7.082, 5.31, 23.863], [3.744, 3.655, 17.358], [3.504, 0.568, 14.764], [8.999, 4.829, 15.785], [0.084, 0.059, 23.864], [1.835, 1.208, 23.437], [0.068, 3.481, 20.249], [0.156, 8.453, 19.831], [2.131, 7.557, 19.684], [7.082, 3.872, 22.338], [2.086, 9.495, 14.988], [0.085, 3.872, 22.338], [6.858, 8.973, 20.282], [7.387, 3.9, 19.981], [1.269, 2.634, 17.783], [0.331, 5.764, 17.051], [1.836, 4.986, 22.047], [2.159, 3.032, 16.022], [3.58, 7.75, 23.809], [8.833, 2.46, 21.855], [1.812, 2.53, 19.783], [5.794, 6.24, 14.183], [0.535, 0.026, 15.193], [6.816, 6.513, 16.732], [3.993, 7.64, 15.846], [9.03, 2.989, 17.868], [8.456, 3.172, 16.0], [3.657, 4.958, 18.802], [10.337, 1.633, 17.516], [8.856, 7.554, 19.639], [9.443, -0.248, 14.529], [10.256, 9.724, 18.543], [3.644, 6.368, 20.044], [1.277, 4.673, 15.683], [7.704, 2.278, 14.616], [5.794, 7.304, 15.516], [2.313, 8.196, 16.188], [10.035, 2.222, 15.829], [0.766, 7.404, 16.234], [2.416, 8.673, 17.913], [1.224, 2.657, 11.6], [7.852, 0.591, 16.891], [6.758, 3.499, 16.899], [0.299, -0.052, 16.982]]}, "run_times": ["melt and quench of 2 cells with the learned potential PET-MAD, 64 runs (167 atoms): 2,477 to 5,431 s each on 4 vCPUs (AMD EPYC, Intel Xeon).", "r²SCAN relaxation, 128 runs (167 atoms): 90 to 1,024 s each on 16 vCPUs (AMD EPYC, Intel Xeon).", "HSE06 single point, 4 runs (167 atoms): 403 to 511 s each on 16 vCPUs (AMD EPYC)."]}